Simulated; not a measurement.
{"formula": "LaAgAsO", "space_group": "P4/nmm", "property": "electric field gradients and quadrupole couplings", "method": {"name": "r²SCAN", "program": "dft", "known_error": "In our tests on 74 crystals, 83 quadrupole couplings of various elements lay typically 10% from the measured ones, and within 25% four times in five, though small ones can be far off."}, "notes": ["The gradients are for atoms at rest. Vzz is the tensor's principal value of largest size. A coupling is the size of eQVzz/h, for the isotope's tabulated quadrupole moment Q (Stone, IAEA, INDC(NDS)-0833, 2021)."], "caution": "Some of these results are doubtful; see the notes after them.", "structure": {"origin_choice": 2, "cell": {"a": 4.151, "c": 9.203}, "sites": [["La", "2c", 0.25, 0.25, 0.3709], ["Ag", "2a", 0.75, 0.25, 0], ["As", "2c", 0.25, 0.25, 0.8194], ["O", "2b", 0.75, 0.25, 0.5]], "relaxed_in": "r²SCAN", "starting_structure": "a calculated one from the Alexandria database"}, "values": {"sites": {"La": {"Vzz_1e21_V_per_m2": 10.5, "asymmetry": 0.0, "isotope": "139La", "quadrupole_coupling_size_MHz": 52.4, "highest_NQR_line_MHz": 11.2}, "Ag": {"Vzz_1e21_V_per_m2": 1.26, "asymmetry": 0.0}, "As": {"Vzz_1e21_V_per_m2": -6.92, "asymmetry": 0.0, "Vzz_axis": "along c", "isotope": "75As", "quadrupole_coupling_size_MHz": 52.0, "highest_NQR_line_MHz": 26.0}, "O": {"Vzz_1e21_V_per_m2": 0.68, "asymmetry": 0.0, "isotope": "17O", "quadrupole_coupling_size_MHz": 0.42, "highest_NQR_line_MHz": 0.126}}}, "ground_state": {"method": "r²SCAN", "program": "dft", "energy_above_hull_meV_per_atom": 70, "magnetic_order": "none"}, "notes_on_the_results": {"notes": ["By Löwdin's projections, As's p orbital along the axis of Vzz holds 1.39 electrons, and the two across it 1.30 each on average. These counts move charge from anions to cations, so they compare only between sites with like neighbours, and to about 0.03 electron. In our tests an imbalance of under 0.2 electron followed the gradient poorly.", "At La, Ag and O, a coarser mesh of k-points may change the gradient by up to a quarter, or by 0.04 × 10²¹ V/m² where it is small."]}, "run_times": {"this_property": ["r²SCAN single point with electric field gradients (8 atoms, 2,352 k-points): 19 s on 16 vCPUs (Intel Xeon).", "r²SCAN single point with electric field gradients (8 atoms, 1,210 k-points): 19 s on 4 vCPUs (AMD EPYC).", "r²SCAN single point (8 atoms, 576 k-points): 17 s on 4 vCPUs (AMD EPYC).", "Together these used 7.5 vCPU-minutes."]}}